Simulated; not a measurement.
{"formula": "UPd2Sn", "space_group": "Pnma", "property": "magnetic ground state among collinear orders", "method": {"name": "r²SCAN", "program": "dft", "known_error": "On compounds of Ce, Yb and the actinides in our tests, it told rightly whether a magnet has a net moment or is an antiferromagnet in 29 of 41, and gave moments to 30 of 43 that have no magnetic order. Its competing phases and elements may have used any of our builds. Put on one zero, their energies agreed within 0.13 meV per atom in nine of ten, but about one magnetic run in fifty ended in another state."}, "notes": ["The moments are spins alone, and a site's is that within a sphere whose radius is about 0.4 of its atom's shortest bond.", "The values with spin–orbit coupling rest on a further run, with no atom moved and the spins started along c. All the others leave it out. A small change in an actinide's spin doesn't show that the coupling matters little.", "A real form can lie above another if it is made at high pressure or temperature. DFT can also misrank two forms, as r²SCAN puts rutile above anatase, and hcp Co above bcc.", "A partly filled 5f shell has several states in r²SCAN, and a calculation can end in one that is up to 0.1 eV per atom above the lowest, with another gap and another ranking of the magnetic orders. In our tests, r²SCAN's volumes for metals with moments on uranium ran from 4% too small to 7% too large.", "The moments on uranium are the spins alone, without the orbital moment, which opposes the spin and is usually as large or larger. The real moments on uranium, and their order, may be quite different, and in many such metals they vanish.", "The fillings of the 5f orbitals in these states weren't compared, so some of the difference between them may not be a coupling of the spins.", "DFT can miss strong correlation in the 5f bands of uranium, so the real states at the Fermi level may be quite different.", "r²SCAN can give a metal moments that are too large, or that the real one lacks, and can choose the wrong order."], "caution": "Some of these results are doubtful; see the notes after them.", "structure": {"cell": {"a": 8.037, "b": 4.993, "c": 8.105}, "sites": [["U", "4c", 0.1247, 0.25, 0.2218], ["Pd", "4c", 0.2915, 0.25, 0.5301], ["Pd", "4c", 0.4253, 0.25, 0.9697], ["Sn", "4c", 0.1206, 0.25, 0.8246]], "relaxed_in": "r²SCAN", "starting_structure": "a calculated one from the Materials Project"}, "values": {"magnetic_order": "antiferromagnetic", "kind_of_order_is_decided_in_this_method": true, "net_moment_μB_per_formula_unit": 0.0, "site_moments_μB": {"U": [2.31, -2.31]}, "with_spin_orbit": {"sizes_of_spin_moments_μB": {"U": 2.14}}, "without_it_on_the_same_k_points": {"sizes_of_spin_moments_μB": {"U": 2.31}}, "list_of_orders": [{"order": "the ground state's order (spins opposed in all of the U–U pairs at 4.07 Å and half at 4.76 Å)", "energy_meV_per_magnetic_atom": -39}, {"order": "spins opposed in all of the U–U pairs at 4.07 Å and all at 4.76 Å", "energy_meV_per_magnetic_atom": -35}, {"order": "spins opposed in all of the U–U pairs at 4.07 Å and none at 4.76 Å", "energy_meV_per_magnetic_atom": -34}, {"order": "spins opposed in half of the U–U pairs at 4.07 Å and all at 4.76 Å", "energy_meV_per_magnetic_atom": -27}, {"order": "parallel spins", "energy_meV_per_magnetic_atom": 0}]}, "ground_state": {"method": "r²SCAN", "program": "dft", "energy_above_hull_meV_per_atom": 33}, "notes_on_the_results": {"notes": ["By their coarse meshes of k-points, the list's energies can be several meV off.", "Another structure of this formula, one built by analogy with a form of PaPd₂Sn, in space group Fm-3m, lies 19 meV per atom below the crystal.", "Spins are opposed in all of the U–U pairs at 4.04 Å and in half at 4.81 Å.", "This is the lowest state found from 11 collinear starts. The list's distances and energies, per U, are from rougher runs with fewer k-points, on the structure relaxed from parallel spins. With the two compared states relaxed and with the full k-points, this state lies 40 meV per U below parallel spins. The list leaves out further states, from −25 up."]}}